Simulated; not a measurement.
{"material": "Ta₂Si on BAs(110)", "family": "metallic compounds on III–V and II–VI semiconductors", "design": {"semiconductor": "BAs", "face": "(110)", "contact": "Ta2Si"}, "name": "Ta₂Si on BAs(110)", "semiconductor": "BAs", "semiconductor_face": "(110)", "contact": "Ta2Si", "contact_structure": "CuAl₂ type", "contact_space_group": "I4/mcm", "spin": "none, so any magnetic order is left out", "terminating_element": null, "segregated_element": null, "method": "Periodic cells of alternating semiconductor and contact, each with two interfaces and its own orientation of the contact, which takes the strain. The learned potential PET-MAD chose each cell's endings and arrangement. Our DFT code then relaxed all but the semiconductor's middle in r²SCAN (PAW, 480 eV). A barrier joins r²SCAN's Fermi level to the bulk's HSE06 band edges through the electrostatic potential in that middle, with spin–orbit coupling in the valence edge. It and the interface energy are means of the cell's two interfaces. The interface energy is against the bulk semiconductor and the strained contact, whose strain energy is the learned potential's, at the chemical potentials given, which are in the middle of any range that is left free, and against the pure element for any added atoms. That with no reservoir has each cell at the potentials that favour it least, of those that the two crystals allow. A relaxation has settled once its forces are under 0.12 eV/Å and the next step promises under 0.03 eV, or once they are under 0.35 eV/Å and two steps have gained under 0.03 eV.", "check_against_measurements": {"summary": "This method failed its comparison with measurements on such contacts. Against 47 published barriers of cleanly laid contacts on III–V crystals, nearly all pure metals and two on an antimony-covered face, it was 0.30 eV off (root mean square), and 0.19 eV too low on average. The difference between two contacts on one crystal was 0.22 eV off, which is worse than the 0.17 eV of predicting none, though the difference between two semiconductors under one metal did beat that. These compounds, the ordered alloys and interface energies are unchecked. So these values are this method's, and aren't known to be a real contact's.", "properties": {}}, "notes": ["with one cell, the barrier is that of the arrangement found, and another search could give a different one", "arsenic's chemical potential is against its layers as r²SCAN relaxed them, which lie much further apart than in grey arsenic", "every interface is clean and at 0 K; the search lets the outer 3 to 4 Å of each crystal mix, which for a reactive metal can take up most or all of the contact, as that may be only 11 Å thick", "the search is short and can miss the lowest arrangement, and the barriers have no image lowering or band bending", "the k-mesh is shifted to leave out the zone's centre, so states at a band's very edge aren't sampled; a negative barrier means that the Fermi level lies in the band, and its size is rough", "VASP supplied the band edges' small steps from the k-mesh to the true extrema, and the spin–orbit shift"], "caution": "Some of these results are doubtful; see the notes after them.", "electron_barrier_eV": 1.57, "hole_barrier_eV": 0.19, "hse06_band_gap_eV": 1.76, "interface_energy_J_per_m2": 1.65, "interface_energy_with_no_reservoir_J_per_m2": 1.74, "values_are": "means over the cells", "cells_without_a_result": 0, "barrier_standard_error_eV": 0.14, "barrier_standard_error_is": "from the 0.14 eV by which such a contact's cells usually scatter", "chemical_potentials_against_the_elements_eV": {"B": -0.1, "As": -0.1, "Ta": -0.46, "Si": -0.92}, "cells": [{"contact_face": "(101)", "contact_strains_percent": [4.0, -4.9], "area_angstrom2": 48.6, "formula": "As36B31Si16Ta32", "electron_barrier_eV": 1.57, "hole_barrier_eV": 0.19, "interface_energy_J_per_m2": 1.65, "rough_electron_barriers_at_the_semiconductors_upper_and_lower_faces_from_the_field_in_its_middle_eV": [1.45, 1.69], "k_mesh": [4, 4, 1], "largest_force_eV_per_angstrom": 0.113, "relaxation_settled": true, "thickest_mixed_layer_angstrom": 0.0, "contact_atoms": 48, "contact_atoms_over_3.6_angstrom_from_the_semiconductors": 32, "structure_from_the_learned_potential": {"lattice_angstrom": [[3.384, 4.786, 0.0], [-6.769, 4.786, 0.0], [2.583, -3.034, 35.608]], "species": ["Ta", "Ta", "Si", "Si", "Ta", "Ta", "Ta", "Ta", "Si", "Si", "Ta", "Ta", "As", "As", "As", "As", "As", "As", "B", "B", "B", "B", "As", "B", "As", "B", "As", "B", "As", "B", "As", "B", "As", "B", "As", "B", "As", "B", "As", "B", "As", "B", "As", "B", "As", "B", "As", "B", "As", "B", "As", "B", "As", "B", "As", "B", "As", "B", "As", "B", "As", "B", "As", "B", "As", "As", "B", "As", "B", "B", "B", "As", "B", "As", "As", "As", "B", "As", "As", "Ta", "Ta", "Si", "Si", "Ta", "Ta", "Ta", "Ta", "Si", "Si", "Ta", "Ta", "Ta", "Ta", "Si", "Si", "Ta", "Ta", "Ta", "Ta", "Si", "Si", "Ta", "Ta", "Ta", "Ta", "Si", "Si", "Ta", "Ta", "Ta", "Ta", "Si", "Si", "Ta", "Ta"], "cartesian_positions_angstrom": [[-2.856, 3.693, -12.34], [2.219, 3.718, -12.316], [-0.369, 4.337, -11.968], [-5.422, 4.395, -11.927], [-1.774, 6.591, -11.745], [-0.144, 1.792, -11.708], [0.779, 5.999, -10.469], [-4.166, 6.098, -10.438], [-3.991, 3.511, -10.011], [1.024, 3.407, -9.962], [-1.505, 3.984, -9.488], [-3.26, 9.08, -9.523], [-1.912, 6.52, -8.852], [-1.304, 1.51, -8.401], [-5.149, 5.92, -8.188], [-3.301, 3.63, -6.883], [-3.432, 8.379, -6.83], [-0.037, 3.666, -6.773], [-1.685, 7.26, -6.798], [1.634, 2.41, -6.644], [-1.638, 2.389, -6.606], [-3.364, 4.791, -5.112], [-1.681, 6.003, -5.124], [-0.008, -0.011, -5.09], [-5.086, 5.968, -5.03], [-0.006, 4.818, -5.065], [-1.691, 1.165, -5.017], [-1.692, 7.18, -3.384], [-3.384, 3.59, -3.384], [-5.077, 7.18, -3.384], [-3.384, 8.376, -3.384], [-1.692, 2.393, -3.384], [0.0, 3.59, -3.384], [-3.384, 4.786, -1.692], [-1.692, 5.983, -1.692], [-6.769, 4.786, -1.692], [-5.077, 5.983, -1.692], [0.0, 4.786, -1.692], [-1.692, 1.197, -1.692], [-1.692, 7.18, 0.0], [-3.384, 3.59, 0.0], [1.692, 2.393, 0.0], [-3.384, 8.376, 0.0], [-1.692, 2.393, 0.0], [0.0, 3.59, 0.0], [-3.384, 4.786, 1.692], [-1.692, 5.983, 1.692], [0.0, 0.0, 1.692], [-5.077, 5.983, 1.692], [0.0, 4.786, 1.692], [1.692, 5.983, 1.692], [-1.692, 7.18, 3.384], [-3.384, 3.59, 3.384], [-5.077, 7.18, 3.384], [-3.384, 8.376, 3.384], [-1.692, 2.393, 3.384], [0.0, 3.59, 3.384], [-3.388, 4.778, 5.093], [-1.697, 5.981, 5.102], [0.006, 0.009, 5.062], [-5.07, 5.987, 5.062], [-0.008, 4.786, 5.057], [-1.698, 1.193, 5.087], [1.709, 2.424, 6.724], [-0.021, 3.588, 6.724], [-3.366, 8.392, 6.744], [-1.712, 2.393, 6.786], [-3.392, 3.556, 6.798], [-1.707, 7.172, 6.82], [0.014, 0.092, 8.343], [-0.039, 4.785, 8.377], [-5.014, 6.003, 8.395], [-3.342, 4.809, 8.407], [-1.719, 1.224, 8.52], [-1.722, 6.038, 8.613], [0.057, 3.478, 9.966], [-4.896, 7.288, 9.989], [-3.586, 8.91, 10.214], [-3.043, 3.974, 10.604], [-1.465, 1.655, 11.298], [-3.132, 6.485, 11.425], [-0.636, 6.891, 11.799], [1.101, 2.156, 11.886], [-0.521, 4.362, 12.277], [-5.457, 4.33, 12.281], [2.202, 3.857, 13.519], [-2.888, 3.832, 13.552], [0.734, 6.044, 13.746], [-4.328, 6.064, 13.798], [-0.16, 1.926, 14.129], [-1.829, 6.735, 14.143], [-5.551, 4.411, 15.421], [-0.471, 4.392, 15.415], [-3.051, 5.108, 15.786], [2.021, 5.098, 15.779], [-4.567, 7.289, 16.106], [-2.872, 2.485, 16.102], [-0.207, 1.984, 17.388], [-1.896, 6.77, 17.393], [-3.404, 8.962, 17.726], [-1.715, 4.171, 17.726], [0.792, 4.865, 18.071], [-4.282, 4.861, 18.078], [-4.6, 7.315, 19.342], [-2.904, 2.526, 19.352], [-2.097, 8.002, 19.695], [-0.402, 3.22, 19.695], [-0.222, 0.617, 20.032], [-1.91, 5.403, 20.034], [0.756, 4.903, 21.318], [-4.317, 4.882, 21.314], [0.939, 2.284, 21.635], [-0.751, 7.074, 21.648], [-1.639, 2.999, 22.004], [-3.335, 7.768, 21.996]]}, "structure_relaxed_in_r2scan": {"lattice_angstrom": [[3.384, 4.786, 0.0], [-6.769, 4.786, 0.0], [2.559, -2.984, 35.693]], "species": ["Ta", "Ta", "Si", "Si", "Ta", "Ta", "Ta", "Ta", "Si", "Si", "Ta", "Ta", "As", "As", "As", "As", "As", "As", "B", "B", "B", "B", "As", "B", "As", "B", "As", "B", "As", "B", "As", "B", "As", "B", "As", "B", "As", "B", "As", "B", "As", "B", "As", "B", "As", "B", "As", "B", "As", "B", "As", "B", "As", "B", "As", "B", "As", "B", "As", "B", "As", "B", "As", "B", "As", "As", "B", "As", "B", "B", "B", "As", "B", "As", "As", "As", "B", "As", "As", "Ta", "Ta", "Si", "Si", "Ta", "Ta", "Ta", "Ta", "Si", "Si", "Ta", "Ta", "Ta", "Ta", "Si", "Si", "Ta", "Ta", "Ta", "Ta", "Si", "Si", "Ta", "Ta", "Ta", "Ta", "Si", "Si", "Ta", "Ta", "Ta", "Ta", "Si", "Si", "Ta", "Ta"], "cartesian_positions_angstrom": [[-2.8, 3.638, -12.361], [2.281, 3.64, -12.321], [-0.296, 4.269, -11.994], [-5.361, 4.31, -11.958], [-1.715, 6.502, -11.737], [-0.107, 1.706, -11.747], [0.854, 5.919, -10.444], [-4.138, 5.996, -10.446], [-3.943, 3.446, -10.022], [1.037, 3.32, -9.99], [-1.465, 3.982, -9.474], [-3.23, 9.05, -9.587], [-1.985, 6.474, -8.852], [-1.214, 1.539, -8.392], [-5.31, 6.065, -8.241], [-3.292, 3.597, -6.887], [-3.43, 8.397, -6.837], [-0.056, 3.706, -6.759], [-1.694, 7.265, -6.81], [1.618, 2.461, -6.631], [-1.636, 2.388, -6.581], [-3.366, 4.787, -5.117], [-1.691, 6.009, -5.117], [-0.007, -0.013, -5.079], [-5.086, 5.969, -5.039], [-0.013, 4.833, -5.045], [-1.686, 1.167, -5.003], [-1.692, 7.18, -3.384], [-3.384, 3.59, -3.384], [-5.077, 7.18, -3.384], [-3.384, 8.376, -3.384], [-1.692, 2.393, -3.384], [0.0, 3.59, -3.384], [-3.384, 4.786, -1.692], [-1.692, 5.983, -1.692], [-6.769, 4.786, -1.692], [-5.077, 5.983, -1.692], [0.0, 4.786, -1.692], [-1.692, 1.197, -1.692], [-1.692, 7.18, 0.0], [-3.384, 3.59, 0.0], [1.692, 2.393, 0.0], [-3.384, 8.376, 0.0], [-1.692, 2.393, 0.0], [0.0, 3.59, 0.0], [-3.384, 4.786, 1.692], [-1.692, 5.983, 1.692], [0.0, 0.0, 1.692], [-5.077, 5.983, 1.692], [0.0, 4.786, 1.692], [1.692, 5.983, 1.692], [-1.692, 7.18, 3.384], [-3.384, 3.59, 3.384], [-5.077, 7.18, 3.384], [-3.384, 8.376, 3.384], [-1.692, 2.393, 3.384], [0.0, 3.59, 3.384], [-3.383, 4.787, 5.082], [-1.69, 5.983, 5.09], [0.009, 0.012, 5.058], [-5.066, 5.991, 5.056], [-0.006, 4.785, 5.055], [-1.696, 1.192, 5.087], [1.715, 2.429, 6.71], [-0.016, 3.587, 6.723], [-3.355, 8.396, 6.736], [-1.704, 2.392, 6.786], [-3.382, 3.565, 6.786], [-1.695, 7.174, 6.791], [0.027, 0.091, 8.339], [-0.032, 4.794, 8.369], [-5.009, 6.013, 8.38], [-3.333, 4.841, 8.38], [-1.719, 1.204, 8.521], [-1.705, 6.049, 8.583], [0.037, 3.483, 9.976], [-4.889, 7.3, 9.969], [-3.612, 8.913, 10.208], [-3.078, 3.994, 10.64], [-1.506, 1.654, 11.322], [-3.183, 6.499, 11.458], [-0.683, 6.899, 11.773], [1.093, 2.181, 11.858], [-0.577, 4.377, 12.286], [-5.504, 4.344, 12.257], [2.187, 3.847, 13.526], [-2.934, 3.82, 13.565], [0.7, 6.028, 13.754], [-4.372, 6.062, 13.809], [-0.199, 1.918, 14.098], [-1.848, 6.715, 14.147], [-5.57, 4.419, 15.448], [-0.476, 4.381, 15.46], [-3.052, 5.085, 15.804], [2.017, 5.09, 15.797], [-4.539, 7.273, 16.127], [-2.859, 2.473, 16.11], [-0.222, 1.984, 17.421], [-1.913, 6.762, 17.425], [-3.404, 8.959, 17.755], [-1.722, 4.16, 17.757], [0.793, 4.826, 18.105], [-4.28, 4.824, 18.109], [-4.586, 7.312, 19.393], [-2.886, 2.516, 19.402], [-2.075, 7.977, 19.74], [-0.381, 3.195, 19.746], [-0.183, 0.593, 20.077], [-1.882, 5.382, 20.063], [0.758, 4.876, 21.397], [-4.315, 4.867, 21.368], [0.963, 2.271, 21.695], [-0.731, 7.044, 21.694], [-1.611, 2.953, 22.041], [-3.299, 7.733, 22.045]]}}], "notes_on_the_results": {"notes": ["in cell 1 the two interfaces together are rich in the semiconductor's anions, as the search could choose among a face's endings and add atoms; a real contact with fewer to draw on could have another barrier", "at hole barriers under 0.23 eV the Fermi level is inside r²SCAN's own valence band, whose holes may hold the barrier up", "the search could add or remove atoms at the chemical potentials given, as if from a reservoir, and the interface energy includes what that gained; had the two crystals been their only source, with pure elements left over, the same cells would give 1.74 J/m², or less if those elements reacted in turn"]}, "run_times": ["structure search with the learned potential PET-MAD (115 atoms): 440 s on 16 vCPUs (Intel Xeon).", "r²SCAN relaxation in our DFT code (115 atoms): 308 s on 16 vCPUs (Intel Xeon).", "r²SCAN single point in our DFT code (115 atoms): 700 s on 16 vCPUs (Intel Xeon)."]}